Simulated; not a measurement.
{"formula": "MnCo2", "space_group": "I4/mmm", "property": "magnetocrystalline anisotropy and orbital moments", "method": {"name": "r²SCAN with spin–orbit coupling, in the projected form, by second variation, summed by tetrahedra", "program": "dft", "known_error": "On 20 ferromagnetic metals in our tests, given their measured structures and orders, it had the measured easy direction for 16 and the anisotropy constant within a factor of two for 10, but another order can reverse its sign. r²SCAN has no unique form for spins that can tilt. On 60 random magnets with small cells, in the DFT code but with smearing, older PAW data and coarser k-meshes, the spin–orbit part in its multicollinear form, which we trust less, differed from the projected form's by a median of 21%, and had the other sign for 6. In the projected form, second variation came within 10% of self-consistent runs for 56 of the 58 of those that had both."}, "notes": ["These values belong to the calculated collinear order, which may well not be the real one, and another order would have others.", "The anisotropy is for 0 K, and includes the dipolar energy. We haven't tested the orbital moments against measurements.", "The remaining notes are on the crystal's structure and ground state.", "r²SCAN puts the magnetic metals Cr, Fe and Co too low in energy beside many of their compounds, so one that has been made can seem unstable, most of all where that element is among its competing phases.", "r²SCAN can give a metal moments that are too large, or that the real one lacks, and can choose the wrong order.", "r²SCAN's large moments on Mn made several metals' volumes over 5% too large in our tests."], "caution": "The crystal's structure or ground state is in some doubt; see the notes after the results.", "structure": {"cell": {"a": 2.853, "c": 8.674}, "sites": [["Mn", "2a", 0, 0, 0], ["Co", "4e", 0, 0, 0.3243]], "relaxed_in": "r²SCAN", "starting_structure": "a calculated one from the Alexandria database"}, "values": {"anisotropy_constant_MJ_per_m3": -0.72, "anisotropy_energy_meV_per_magnetic_atom": -0.053, "easy_plane_at_right_angles_to": "c", "direction_is_clear_of_the_k_point_error": true, "field_that_turns_it_out_of_the_plane_T": 0.77, "spin_magnetisation_T": 2.34, "orbital_moments_μB": {"spins along c": {"Mn": 0.014, "Co": 0.068}, "spins along a": {"Mn": 0.016, "Co": 0.069}}}, "ground_state": {"method": "r²SCAN", "program": "dft", "energy_above_hull_meV_per_atom": 13, "magnetic_order": "ferromagnetic"}, "notes_on_the_results": {"notes": ["Spin–orbit coupling is added to the collinear state by second variation. In r²SCAN the spin moments within atomic spheres are Mn 3.42, Co 1.98 μB. The magnetic atoms are taken to be those of Mn and Co.", "The spins lie in the plane at right angles to c. Along c they cost 0.053 meV per magnetic atom more, so K = −0.72 MJ/m³, to within about 0.01 from the k-points and how they are summed.", "In meV per magnetic atom, the energy along a less that along c is made of −0.051 from spin–orbit coupling in second variation with smearing, +0.000 from removing the smearing and −0.001 from the dipolar fields between the atoms (without a sample's shape). Half the change in each element's spin–orbit energy is Mn −0.018, Co −0.035. That splits what two elements cause together equally between them, and would add up to the first part if second order were exact.", "Orbital moments are means over a site's atoms, projected on orthogonalised (Löwdin) atomic orbitals, in second variation, and positive where parallel to the atom's spin.", "As a magnet it has no easy axis, and so no magnetic hardness.", "The dipolar part is summed over the spin density of the run without spin–orbit coupling. It leaves out each atom's field on itself, taking an atom to be all the points that lie nearest to it. With touching spheres as the atoms, it would be −0.002 meV per magnetic atom, in place of −0.001.", "In its projected form, r²SCAN sees the spin density only along the direction that is being tested, so a tilt of the spins away from that direction has no exchange field.", "The finest k-mesh has 9,000 points. The directions' energies are summed on it by tetrahedra, which have no smearing but converge more slowly with the k-mesh. The density, the spin and orbital moments and the elements' shares have a Gaussian smearing of 0.1 eV. The PAW data and the cutoff, of 561 eV, are the defaults of the DFT code.", "The remaining notes are on the crystal's structure and ground state.", "The crystal's relaxation moved far from the starting structure.", "The crystal's relaxation began in space group Immm with 3 atoms in the primitive cell, and ended within 0.03 Å of the higher symmetry of space group I4/mmm.", "The crystal lies 13 meV per atom above another structure of this formula, one from our own calculations in space group Cmmm."]}, "run_times": {"this_property": ["r²SCAN single point (3 atoms, 1,125 k-points, spin-polarised): 14 s on 4 vCPUs (Intel Xeon).", "NumPy and SciPy, dipolar sum over the spin density: 2 s on 4 vCPUs (Intel Xeon).", "r²SCAN single point with force-theorem magnetic anisotropy, continued from the converged state (3 atoms, 1,125 k-points, 9,000-point k-mesh for the non-self-consistent bands, spin-polarised): 1.7 min on 4 vCPUs (Intel Xeon).", "Together these used 7.9 vCPU-minutes."]}}